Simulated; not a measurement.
{"conductor": "Al3Sc (L12)", "grain_boundary": "asymmetric 40.5° boundary (5 -14 3)/(-5 -13 6) (Σ23)", "series": ["Asymmetric high-angle grain boundaries in Al3Sc (L12)", "The asymmetric 40.5° boundary (5 -14 3)/(-5 -13 6) (Σ23) in cubic conductors"], "method_of_the_energies": "Plane-wave PAW DFT in our DFT code, at 0 K, without vibrations or spin–orbit coupling. The periodic cell has 444 atoms, and two boundaries about 15 Å apart, which an inversion makes alike. r²SCAN relaxed its atoms (to 0.015 eV/Å, on a coarser mesh, and without the program's test for saddles) and its third vector. The energies are single points on a mesh of 10 k-points in the whole zone, in a single layer along the normal, with a Gaussian smearing of 0.15 eV extrapolated to none, and with the search for lower electronic states on. Those in PBEsol and RPBE are on r²SCAN's structures, scaled evenly to each method's own bulk volume. The plane waves fade out smoothly around 450 eV in r²SCAN, 450 eV in PBEsol and 450 eV in RPBE. The boundary's energy is the excess over the perfect crystal, on the same k-points in the plane, so that much of their error cancels.", "method_of_the_resistance": "Landauer transmission at zero bias between two semi-infinite perfect crystals, from plane-wave PAW DFT in our DFT code, in r²SCAN, PBEsol and LAK (the meta-GGA of Lebeda, Aschebrock and Kümmel), all on one structure. The junction's potential comes from a slab of 668 atoms, with about 15 Å or more of each crystal, k-points that span 38 Å or more, a Gaussian smearing of 0.1 eV and no search for lower electronic states. Each crystal's potential comes from a bulk run of its own. The plane waves fade out smoothly around 330 eV in r²SCAN, 300 eV in PBEsol and 570 eV in LAK. The conductance per area, G, is averaged over the electrons' energies at 300 K, with the atoms at rest, and is summed over 26 inequivalent k-points in r²SCAN, on a fixed mesh of 8×6. With G₁ and G₂ the perfect crystals' ballistic conductances, the specific resistance is 1/G − (1/G₁ + 1/G₂)/2, a formula that takes the arriving electrons' directions to be randomised. 1 fΩ m² is 10⁻¹⁵ Ω m². The junction is one boundary of the periodic cell, cut midway to the next on each side, and not relaxed again. The program's second, refined self-consistent run was left out.", "structure_found_by": "Learned potentials only proposed the structures. 4 independent searches, and one more from their best, made 9,824 trials on the learned NEP89 and PET-MAD-XS, many with annealing, that varied the grains' slide and the boundary's number of atoms, and exchanged unlike atoms, at the crystal's own composition. The learned PET-MAD ranked the best, and another learned potential annealed the lowest again. r²SCAN relaxed 20 candidates, and this is the lowest that ended soundly, as the relaxation's mesh ranked them. No larger repeat was tried, and the search kept the boundary to a layer about 10 Å thick.", "tests": "These tests began from our usual meshes, which have a single layer of k-points along the normal. We tested one randomly drawn high-angle boundary in each of nine conductors, in r²SCAN. Grains about 1.7 times as thick changed the energy by at most 3%. Outside MoSi2, they changed the resistance by 4% in Cu and by under 2% in the rest. In six, 18 Å of each crystal in place of 11, and a finer sum over k-points, each changed the resistance by under 1%. MoSi2's changed by 7% with a longer slab and by 2% with a finer sum. Searches twice as long, from other seeds, changed the energy by at most 1.9% for eight boundaries in elemental metals and eight in compounds, but two of their resistances by 5 and 9%. For one boundary each in CoAl, RhAl, IrAl, NiSi and NiSi2, 22 Å of each crystal in place of 15 changed the resistance by at most 0.4%, though a crystal's potential had strayed by up to 0.5 eV. On 15 ordered grain boundaries in 11 conductors, 25 Å of each crystal in the slab changed the resistance by at most 0.5%. As a second code, SIESTA with TBtrans repeated 21 of our smaller general boundaries and faults in PBEsol, on the same structures and by the same formula. Of those, 9 had guests, and all were drawn at random. Our DFT code's whole resistance differed from SIESTA's by a median 0.9%, and by at most 19%.", "lab_check": "We found no usable measurement of the resistance of a boundary or fault in such a compound. On elemental metals' clean boundaries this method missed its lab check, as in earlier studies, since real polycrystals resisted up to several times as much. These energies haven't been compared with measurements.", "geometry": {"chosen": "At random, from the boundaries with unlike planes on the two sides that fit a small periodic cell, are turned by over 15° and lie over 10° from a symmetric one, leaving out those near Σ3 to Σ11. It stands for a general boundary, but isn't a draw from a real film's.", "lower grain": {"plane": "(5 -14 3)", "along_x": "[-1 -1 -3]"}, "upper grain": {"plane": "(-5 -13 6)", "along_x": "[-1 -1 -3]"}, "disorientation_deg": 40.5, "that_smallest_equivalent_rotation's_axis_from_the_boundary's_normal_deg": 90, "sigma": 23, "largest_strain_of_either_grain_in_the_plane_percent": 0.0, "r²SCAN_lattice_constants_A": [4.087, 4.087, 4.087]}, "energy_J_m2": {"r²SCAN": 1.17, "PBEsol": 1.15, "RPBE": 0.98}, "resistance": {"r²SCAN": {"specific_resistance_fOhm_m2": 1.7, "conductance_per_fOhm_m2": 0.2905, "perfect_crystal's_ballistic_conductance_per_fOhm_m2": {"lower grain": 0.576, "upper grain": 0.571}, "percent_of_channels_reflected": {"lower grain": 49.6, "upper grain": 49.2}, "percent_that_must_reflect_for_want_of_a_channel_at_the_same_wavevector_of_this_cell": {"lower grain": 5.0, "upper grain": 4.0}, "change_in_the_resistance_on_every_other_k_point_percent": -1.1}, "PBEsol": {"specific_resistance_fOhm_m2": 1.68, "conductance_per_fOhm_m2": 0.2927, "perfect_crystal's_ballistic_conductance_per_fOhm_m2": {"lower grain": 0.579, "upper grain": 0.573}, "percent_of_channels_reflected": {"lower grain": 49.4, "upper grain": 49.0}, "percent_that_must_reflect_for_want_of_a_channel_at_the_same_wavevector_of_this_cell": {"lower grain": 5.0, "upper grain": 4.0}, "change_in_the_resistance_on_every_other_k_point_percent": -1.2}, "LAK": {"specific_resistance_fOhm_m2": 1.73, "conductance_per_fOhm_m2": 0.288, "perfect_crystal's_ballistic_conductance_per_fOhm_m2": {"lower grain": 0.574, "upper grain": 0.57}, "percent_of_channels_reflected": {"lower grain": 49.9, "upper grain": 49.5}, "percent_that_must_reflect_for_want_of_a_channel_at_the_same_wavevector_of_this_cell": {"lower grain": 5.0, "upper grain": 5.0}, "change_in_the_resistance_on_every_other_k_point_percent": -1.3}}, "its_range_across_methods_as_percent_of_their_mean": 2.7, "resistivity_that_one_such_boundary_across_a_line_every_10_nm_would_add_uOhm_cm": {"r²SCAN": 17.0, "PBEsol": 16.8, "LAK": 17.3}, "resistance_over_that_of_a_wall_that_scatters_every_electron_at_random": {"r²SCAN": 0.97, "PBEsol": 0.97, "LAK": 0.99}, "copper_by_the_same_methods": {"of": "the same boundary", "specific_resistance_fOhm_m2": {"r²SCAN": 0.198, "PBEsol": 0.197, "LAK": 0.201}, "this_one's_over_that": {"r²SCAN": 8.6, "PBEsol": 8.5, "LAK": 8.6}}, "another_form_of_this_boundary": {"about": "In r²SCAN, the highest form on which one of the searches ended, as the relaxation's mesh ranked them.", "energy_J_m2": 1.17, "specific_resistance_fOhm_m2": 1.77}, "the_boundary": {"about": "In r²SCAN, against the perfect crystal with as many atoms. An atom is disturbed if its dozen or so nearest neighbours lie, as a root mean square, over 0.29 Å from their places on either side, where one of the wrong element counts as missing.", "repeat's_area_A2": 253.3, "excess_volume_A3_per_A2": 0.44, "disturbed_atoms_per_nm2": 30.4, "thickness_of_their_layer_A": 6.0, "change_in_pairs_within_3.49_A_per_nm2": {"Al–Al": -9.5, "Al–Sc": -9.9, "Sc–Sc": 2.8}, "shortest_distances_A": {"Al–Al": {"here": 2.5, "in_the_bulk": 2.89}, "Al–Sc": {"here": 2.67, "in_the_bulk": 2.89}, "Sc–Sc": {"here": 3.09, "in_the_bulk": 4.09}}, "roomiest_hole's_distance_to_its_atoms_A": {"here": 2.35, "in_the_bulk": 2.04}}, "structure": {"repeat_in_the_plane_A": [[13.5538, 0.0, 0.0], [1.2322, 18.6866, 0.0]], "lower_crystal": {"fills_the_heights_below_A": -0.067, "vectors_A": [[13.5538, 0.0, 0.0], [1.2322, 18.6866, 0.0], [-6.1608, -6.7434, 0.2695]], "atoms_A": [["Sc", 9.857, 9.628, 1.482], ["Al", 7.393, 9.343, 0.0], ["Al", 7.393, 10.684, 2.56], ["Al", 8.625, 11.943, 0.269]]}, "atoms_between_A": [["Al", 7.393, 9.343, 0.0], ["Al", 0.0, 0.0, 0.0], ["Sc", 11.082, 5.97, 0.125], ["Al", 4.943, 15.32, 0.145], ["Al", 8.643, 11.945, 0.262], ["Al", 1.219, 2.602, 0.273], ["Al", 12.328, 8.57, 0.396], ["Sc", 6.172, 17.919, 0.414], ["Al", 9.881, 14.547, 0.53], ["Al", 2.439, 5.199, 0.556], ["Sc", 13.566, 11.172, 0.67], ["Al", 6.149, 1.829, 0.683], ["Al", 11.097, 17.138, 0.802], ["Al", 3.673, 7.797, 0.826], ["Sc", 7.368, 4.421, 0.951], ["Al", 1.25, 13.766, 0.952], ["Al", 11.085, 1.057, 1.071], ["Al", 4.926, 10.402, 1.082], ["Al", 8.615, 7.025, 1.204], ["Sc", 2.474, 16.37, 1.233], ["Al", 12.306, 3.648, 1.346], ["Al", 6.176, 13.014, 1.347], ["Sc", 9.879, 9.624, 1.456], ["Al", 2.47, 0.287, 1.488], ["Al", 7.414, 15.607, 1.621], ["Al", 13.541, 6.25, 1.627], ["Al", 11.12, 12.232, 1.738], ["Sc", 3.683, 2.888, 1.765], ["Al", 8.632, 18.202, 1.898], ["Al", 1.225, 8.855, 1.904], ["Sc", 12.355, 14.828, 2.017], ["Al", 4.897, 5.485, 2.042], ["Al", 8.615, 2.103, 2.149], ["Al", 2.468, 11.458, 2.17], ["Sc", 6.134, 8.083, 2.29], ["Al", 13.562, 17.417, 2.309], ["Al", 9.841, 4.718, 2.407], ["Al", 3.717, 14.056, 2.435], ["Al", 7.4, 10.685, 2.529], ["Sc", 13.545, 1.325, 2.572], ["Al", 11.081, 7.301, 2.684], ["Al", 4.956, 16.661, 2.714], ["Sc", 8.655, 13.29, 2.82], ["Al", 1.215, 3.928, 2.854], ["Al", 12.345, 9.917, 2.968], ["Al", 4.928, 0.58, 3.027], ["Al", 9.89, 15.887, 3.098], ["Sc", 2.43, 6.537, 3.141], ["Al", 6.129, 3.161, 3.265], ["Al", 13.579, 12.513, 3.273], ["Sc", 11.091, 18.476, 3.358], ["Al", 3.678, 9.143, 3.405], ["Al", 7.342, 5.776, 3.495], ["Al", 1.242, 15.095, 3.551], ["Sc", 4.935, 11.742, 3.635], ["Al", 11.059, 2.384, 3.641], ["Al", 8.615, 8.359, 3.726], ["Al", 2.494, 17.707, 3.776], ["Sc", 12.29, 4.992, 3.923], ["Al", 6.189, 14.36, 3.93], ["Al", 9.89, 10.95, 3.985], ["Al", 2.475, 1.629, 4.062], ["Sc", 7.441, 16.965, 4.203], ["Al", 13.546, 7.597, 4.228], ["Al", 11.159, 13.572, 4.294], ["Al", 3.677, 4.233, 4.359], ["Sc", 1.234, 10.193, 4.464], ["Al", 7.415, 0.866, 4.511], ["Al", 4.86, 6.849, 4.622], ["Sc", 8.58, 3.477, 4.647], ["Al", 12.342, 16.152, 4.652], ["Al", 2.486, 12.802, 4.742], ["Al", 6.134, 9.431, 4.817], ["Al", 12.282, 0.038, 4.888], ["Al", 9.787, 6.04, 4.954], ["Sc", 3.713, 15.394, 4.978], ["Al", 7.401, 12.036, 5.04], ["Al", 13.484, 2.676, 5.126], ["Sc", 11.106, 8.658, 5.206], ["Al", 4.959, 18.018, 5.333], ["Al", 8.677, 14.662, 5.344], ["Al", 1.164, 5.284, 5.44], ["Al", 9.945, 17.286, 5.677], ["Sc", 4.947, 1.95, 5.68], ["Al", 12.375, 11.237, 5.689], ["Al", 2.441, 7.907, 5.775], ["Al", 6.109, 4.552, 5.809], ["Sc", 13.599, 13.83, 5.933], ["Al", 3.704, 10.464, 5.985], ["Sc", 7.271, 7.177, 6.015], ["Al", 9.867, 1.13, 6.018], ["Al", 1.219, 16.451, 6.033], ["Al", 4.949, 13.111, 6.196], ["Al", 10.916, 3.68, 6.21], ["Al", 8.658, 9.684, 6.242], ["Sc", 1.204, 0.334, 6.274], ["Sc", 9.859, 12.323, 6.407], ["Al", 2.381, 3.002, 6.508], ["Al", 12.19, 6.406, 6.551], ["Al", 6.154, 15.778, 6.557], ["Al", 7.522, 18.363, 6.846], ["Al", 11.149, 14.846, 6.88], ["Al", 13.512, 8.968, 6.883], ["Sc", 3.634, 5.559, 6.98], ["Al", 1.434, 11.542, 7.004], ["Al", 7.625, 2.291, 7.006], ["Al", 4.851, 8.232, 7.286], ["Sc", 6.259, 10.736, 7.298], ["Al", 12.284, 1.371, 7.303], ["Al", 9.704, 7.366, 7.325], ["Al", 8.323, 4.846, 7.362], ["Sc", 12.337, 17.471, 7.404], ["Al", 2.634, 13.942, 7.509], ["Al", 7.332, 13.428, 7.572], ["Al", 3.51, 16.52, 7.597], ["Sc", 13.241, 4.038, 7.681], ["Sc", 8.823, 16.014, 7.832], ["Al", 1.079, 6.698, 7.892], ["Al", 11.089, 9.813, 7.927], ["Sc", 3.718, 0.342, 8.198], ["Al", 6.147, 6.19, 8.405], ["Al", 14.312, 15.586, 8.506], ["Al", 8.754, 11.137, 8.533], ["Al", 8.641, 0.089, 8.535], ["Sc", 2.44, 9.237, 8.579], ["Al", 1.396, 1.948, 8.582], ["Al", 10.522, 5.015, 8.588], ["Al", 4.85, 12.684, 8.859], ["Al", 4.008, 3.212, 8.906], ["Al", 6.206, 1.522, 9.0], ["Al", 7.576, 8.631, 9.05], ["Al", 13.586, 10.93, 9.07], ["Sc", 11.213, 12.48, 9.178], ["Al", 1.679, 4.552, 9.428], ["Sc", 1.395, 18.355, 9.526], ["Sc", 6.244, 15.406, 9.539], ["Al", 12.605, 6.166, 9.583], ["Al", 8.827, 13.953, 9.629], ["Al", 5.08, 10.117, 9.739], ["Al", 11.254, 1.29, 9.747], ["Al", 10.167, 7.618, 9.769], ["Al", 2.438, 12.01, 9.788], ["Sc", 8.757, 2.815, 9.84], ["Al", 11.28, 15.294, 9.861], ["Al", 4.005, 17.126, 9.985], ["Al", 13.687, 13.511, 10.057], ["Al", 6.373, 4.259, 10.147], ["Sc", 3.947, 5.818, 10.294], ["Al", 1.448, 7.285, 10.52], ["Al", 8.707, 16.629, 10.522], ["Al", 6.373, 18.142, 10.577], ["Sc", 12.532, 8.82, 10.577], ["Al", 9.989, 10.253, 10.709], ["Al", 2.599, 1.009, 10.759], ["Sc", 7.353, 11.751, 10.784], ["Sc", 2.637, 14.778, 10.796], ["Al", 13.669, 2.453, 10.801], ["Al", 11.324, 3.931, 10.863], ["Al", 8.83, 5.483, 10.983], ["Al", 6.382, 7.016, 11.08], ["Al", 13.667, 16.292, 11.096], ["Sc", 11.21, 17.827, 11.198], ["Al", 5.132, 13.438, 11.27], ["Al", 3.798, 8.443, 11.33], ["Al", 1.399, 9.965, 11.394], ["Al", 7.561, 0.648, 11.424], ["Sc", 5.115, 2.138, 11.595], ["Al", 12.425, 11.482, 11.605], ["Al", 9.97, 12.931, 11.792], ["Al", 2.672, 3.625, 11.8], ["Sc", 13.772, 5.115, 11.972], ["Al", 7.524, 14.487, 11.996], ["Al", 11.29, 6.624, 12.069], ["Al", 5.067, 15.99, 12.138], ["Al", 12.47, 0.291, 12.159], ["Al", 2.544, 17.479, 12.162], ["Sc", 8.781, 8.121, 12.169], ["Al", 6.293, 9.596, 12.278], ["Al", 10.016, 1.811, 12.324], ["Sc", 3.855, 11.144, 12.352], ["Al", 1.379, 12.663, 12.459], ["Al", 7.596, 3.308, 12.51], ["Sc", 12.438, 14.16, 12.624], ["Al", 5.135, 4.804, 12.679], ["Al", 9.997, 15.666, 12.78], ["Al", 2.663, 6.292, 12.863], ["Al", 13.724, 7.819, 12.985], ["Sc", 7.54, 17.199, 13.036], ["Al", 11.234, 9.309, 13.12], ["Al", 3.84, -0.016, 13.126], ["Al", 8.737, 10.805, 13.214], ["Sc", 1.38, 1.481, 13.289], ["Al", 12.492, 2.973, 13.361], ["Al", 6.301, 12.294, 13.432], ["Sc", 10.045, 4.469, 13.498], ["Al", 3.776, 13.842, 13.525], ["Al", 1.383, 15.325, 13.544], ["Al", 7.581, 5.977, 13.601], ["Al", 12.468, 16.843, 13.686], ["Sc", 5.101, 7.475, 13.752], ["Al", 10.032, 18.355, 13.858], ["Al", 2.629, 9.004, 13.864], ["Sc", 13.703, 10.509, 14.0], ["Al", 6.345, 1.181, 14.035], ["Al", 11.234, 11.997, 14.181], ["Al", 3.879, 2.649, 14.203], ["Al", 1.419, 4.149, 14.349], ["Sc", 8.77, 13.493, 14.352], ["Al", 12.487, 5.644, 14.475], ["Al", 6.299, 15.0, 14.509], ["Al", 10.012, 7.158, 14.594], ["Sc", 3.833, 16.519, 14.652], ["Al", 1.387, 18.004, 14.704], ["Al", 7.541, 8.646, 14.723], ["Sc", 11.271, 0.83, 14.792], ["Al", 5.073, 10.173, 14.836], ["Al", 2.622, 11.668, 14.944], ["Al", 8.807, 2.331, 14.953], ["Al", 13.719, 13.183, 15.063], ["Sc", 6.356, 3.844, 15.107], ["Al", 11.258, 14.673, 15.214], ["Al", 3.874, 5.332, 15.265], ["Al", 8.784, 16.184, 15.391], ["Sc", 1.391, 6.841, 15.391]], "upper_crystal": {"fills_the_heights_above_A": 15.459, "vectors_A": [[-13.5538, 0.0, 0.0], [-1.2322, -18.6866, 0.0], [-4.9286, 3.0061, 0.2695]], "atoms_A": [["Sc", 8.784, -3.478, 17.817], ["Al", 6.319, -4.656, 16.874], ["Al", 6.319, -1.975, 17.951], ["Al", 7.552, -2.503, 15.391]]}}, "run_times": ["r²SCAN relaxation of the bulk, in our DFT code (4 atoms): 6 s on 16 vCPUs (AMD EPYC).", "search for the boundary's low forms, on the learned potentials NEP89, PET-MAD-XS and PET-MAD, 5 runs: 10,858 to 10,961 s each on 32 vCPUs (AMD EPYC, Intel Xeon).", "anneals by molecular dynamics, and relaxations with a learned potential, and not DFT, 3 runs (440 to 472 atoms): 822 to 1,005 s each on one shared H100.", "r²SCAN relaxation of a form of the boundary, in our DFT code, 20 runs (440 to 480 atoms): 14 to 22 s each on one H100.", "r²SCAN single points of the grains' perfect crystals, in our DFT code, 2 runs (4 atoms): 9 to 15 s each on one H100.", "r²SCAN single point of the bicrystal, in our DFT code, 2 runs (440 to 444 atoms): 67 to 77 s each on one H100.", "PBEsol relaxation of the bulk, in our DFT code (4 atoms): 6 s on 16 vCPUs (AMD EPYC).", "PBEsol single point of the bicrystal, in our DFT code (444 atoms): 27 s on one H100.", "PBEsol single points of the grains' perfect crystals, in our DFT code (4 atoms): 12 s on one H100.", "RPBE relaxation of the bulk, in our DFT code (4 atoms): 6 s on 16 vCPUs (AMD EPYC).", "RPBE single point of the bicrystal, in our DFT code (444 atoms): 39 s on one H100.", "RPBE single points of the grains' perfect crystals, in our DFT code (4 atoms): 22 s on one H100.", "r²SCAN transmission in our DFT code, 2 runs (666 to 668 atoms): 582 to 594 s each on one H100.", "PBEsol transmission in our DFT code (668 atoms): 540 s on one H100.", "LAK transmission in our DFT code (668 atoms): 1,716 s on one H100."]}